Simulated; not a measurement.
{"formula": "NaPHSe3", "space_group": "C2/m", "property": "effective masses", "method": {"name": "r²SCAN without spin–orbit coupling or phonons, as the bare bands' conductivity masses, averaged over each edge's carriers at 300 K", "program": "The DFT code and BoltzTraP2 26.3.1", "known_error": "In our tests against HSE06 with spin–orbit coupling, r²SCAN's mean masses were 8% off for the electrons of 12 semiconductors and 13% off for the holes of nine, which were mostly too light."}, "notes": ["A carrier's mass is the harmonic mean over directions.", "The distance to the next band is the least at one k-point, among the states within 0.1 eV of the edge.", "Coordinates of k are in the reciprocal axes of the conventional cell.", "The remaining notes are on the crystal's structure and ground state.", "The gap in r²SCAN is typically 20 to 30% too narrow, by our tests."], "structure": {"cell": {"a": 11.757, "b": 7.591, "c": 6.928, "beta": 116.23}, "sites": [["Na", "4i", 0.207, 0, 0.6834], ["P", "4i", 0.4706, 0, 0.3211], ["H", "4g", 0, 0.2701, 0], ["Se", "4i", 0.269, 0, 0.1472], ["Se", "8j", 0.0709, 0.2631, 0.2836]], "relaxed_in": "r²SCAN", "starting_structure": "a calculated one from the Alexandria database"}, "values": {"electron_mass_mₑ": 0.42, "electron_masses_by_direction_mₑ": {"along b": 0.29, "at 3° from a": 0.34, "at 3° from the normal to the ab plane": 1.5}, "electron_density_of_states_mass_mₑ": 0.5, "effective_density_of_conduction_states_at_300_K_per_cm3": 8.9e+18, "conduction_bottom_at": "Γ", "distance_to_the_next_conduction_band_eV": 0.12, "hole_mass_mₑ": 0.93, "hole_masses_by_direction_mₑ": {"along b": 0.63, "at 4° from a": 0.66, "at 4° from the normal to the ab plane": 8.8}, "hole_density_of_states_mass_mₑ": 2.0, "effective_density_of_valence_states_at_300_K_per_cm3": 7e+19, "valence_top_at": "near k = (0.12, 0, −0.31)", "distance_to_the_next_valence_band_eV": 0.07}, "ground_state": {"method": "r²SCAN", "program": "dft", "energy_above_hull_meV_per_atom": 42, "magnetic_order": "none"}, "run_times": {"this_property": ["r²SCAN single point with band energies, 6 runs (12 atoms, 36 k-points): from 8 s (bands at 59 k-points) to 56 s (bands at 256 k-points) on 16 vCPUs (Intel Xeon), summing to 2.6 min.", "r²SCAN single point with band energies (12 atoms, 36 k-points, bands at 1 k-point): 12 s on 4 vCPUs (Intel Xeon).", "BoltzTraP2, band interpolation and Boltzmann transport (12 atoms, 5 bands, 758 irreducible k-points): 26 s on 4 vCPUs (AMD EPYC).", "Together these used 44 vCPU-minutes."]}}